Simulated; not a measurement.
{"formula": "CuCrHfS4", "space_group": "P2", "property": "Bader charges", "method": {"name": "r²SCAN, with Bader's analysis of the density", "program": "our DFT code", "known_error": "In our tests on over 100 crystals, our DFT code's and VASP's mean charges of an element differed by 0.01 e in the median, and by about 0.3 e at most, in perchlorates, where our DFT code's match a calculation with all the electrons."}, "notes": ["Sites are numbered by element in the order of the structure's list, and are given only where an element's atoms differ by 0.05 e or more.", "A Bader charge is not an oxidation state: in a salt it's usually smaller, and in an alloy it also counts how the atoms share the space.", "Our own script averages the atoms' charges, and gives any maximum of the density on a bond between two like atoms of a non-metal or metalloid to those atoms.", "The values leave out spin–orbit coupling.", "The remaining notes are on the crystal's structure and ground state.", "r²SCAN can choose the wrong magnetic order, or give one to a crystal that really has none."], "caution": "The crystal's structure or ground state is in some doubt; see the notes after the results.", "values": {"mean_charges_e": {"Cu": 0.62, "Cr": 1.39, "Hf": 2.22, "S": -1.05}, "charges_of_unlike_sites_e": {"Cu1": 0.64, "Cu2": 0.59, "S1": -1.09, "S2": -1.1, "S3": -1.02, "S4": -1.01}, "mean_basin_volumes_Å3": {"Cu": 12.4, "Cr": 9.7, "Hf": 12.0, "S": 23.9}}, "structure": {"cell": {"a": 5.972, "b": 7.187, "c": 6.088, "beta": 97.27}, "sites": [["Cu", "1a", 0, 0, 0], ["Cu", "1a", 0, 0.4552, 0], ["Cr", "1c", 0.5, 0.0708, 0], ["Cr", "1d", 0.5, 0.3263, 0.5], ["Hf", "1c", 0.5, 0.5593, 0], ["Hf", "1d", 0.5, 0.8334, 0.5], ["S", "2e", 0.2572, 0.5654, 0.311], ["S", "2e", 0.2571, 0.828, 0.8135], ["S", "2e", 0.264, 0.3089, 0.7999], ["S", "2e", 0.2699, 0.0829, 0.2981]], "relaxed_in": "r²SCAN", "starting_structure": "a calculated one from the Alexandria database"}, "ground_state": {"method": "r²SCAN", "program": "our DFT code", "energy_above_hull_meV_per_atom": 81, "magnetic_order": "antiferromagnetic"}, "notes_on_the_results": {"notes": ["The remaining notes are on the crystal's structure and ground state.", "The crystal lies 81 meV per atom above another structure of this formula, one from the Materials Project in space group Imma.", "Without a U, the gap in r²SCAN of a compound with moments on an open d shell can be several times too narrow."]}, "run_times": {"this_property": ["Our DFT code, r²SCAN single point with Bader charges (28 atoms, 80 k-points, spin-polarised): 2.3 min on 16 vCPUs (Intel Xeon)."]}}